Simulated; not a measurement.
{"formula": "ZrAgB", "space_group": "Cmcm", "property": "Bader charges", "method": {"name": "r²SCAN, with Bader's analysis of the density", "program": "our DFT code", "known_error": "In our tests on over 100 crystals, our DFT code's and VASP's mean charges of an element differed by 0.01 e in the median, and by about 0.3 e at most, in perchlorates, where our DFT code's match a calculation with all the electrons."}, "notes": ["A Bader charge is not an oxidation state: in a salt it's usually smaller, and in an alloy it also counts how the atoms share the space.", "Our own script averages the atoms' charges, and gives any maximum of the density on a bond between two like atoms of a non-metal or metalloid to those atoms.", "Electrons between the atoms, as in an electride, count as an atom's unless the density has a maximum there."], "structure": {"cell": {"a": 3.581, "b": 15.096, "c": 3.207}, "sites": [["Zr", "4c", 0, 0.0881, 0.25], ["Ag", "4c", 0, 0.2969, 0.25], ["B", "4c", 0, 0.4727, 0.25]], "relaxed_in": "r²SCAN", "starting_structure": "a calculated one from the Alexandria database"}, "values": {"mean_charges_e": {"Zr": 1.6, "Ag": -0.52, "B": -1.08}, "mean_basin_volumes_Å3": {"Zr": 13.3, "Ag": 19.0, "B": 11.0}}, "ground_state": {"method": "r²SCAN", "program": "our DFT code", "energy_above_hull_meV_per_atom": 26, "magnetic_order": "none"}, "run_times": {"this_property": ["Our DFT code, r²SCAN single point with Bader charges (6 atoms, 1,024 k-points): 22 s on 4 vCPUs (AMD EPYC)."]}}